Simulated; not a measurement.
{"formula": "ZnSb", "space_group": "Pbca", "property": "orbital make-up of the electronic states", "method": {"name": "r²SCAN, with Löwdin's projections of the states", "program": "our DFT code", "known_error": "In our tests on 61 crystals, our DFT code and VASP agreed within 0.05 eV on a centre and 1 point on a share nine times in ten, but another choice of orbitals often changes a share by 10 to 60% of itself, and typically moves a centre by 0.1 eV, or by 0.3 for an early metal's d and 0.7 for a metal's p."}, "notes": ["Our DFT code projects the states on free atoms' orbitals, made orthogonal by Löwdin's method, and our own script averages over energy, so counts and shares are approximate.", "A shell's centre is the mean energy of the middle 80% of its filled states, over all its element's atoms, and its marks are the means around their 10% and 90% points. Its count includes its share of the bonds, so a formally empty shell has one too.", "In our tests against measurement (in arXiv:1505.05245 and arXiv:2007.11150), r²SCAN put the d states of Zn and Cd 1.6 to 3.2 eV too high.", "Energies are from the valence-band top, and states are counted down to −17 eV. A shell may have gaps between its marks, so its centre is a mean and needn't be a level. Weight in a distant band can pull a mark far out, and the centre too.", "The shares of the highest filled and the lowest empty state are means over any states that are degenerate with them. Those within 0.3 eV can differ, since a flatter band nearby can outweigh that state.", "These states are calculated without spin–orbit coupling, which would split Sb 5p."], "caution": "Some of these results are doubtful; see the notes after them.", "structure": {"cell": {"a": 6.218, "b": 7.732, "c": 8.136}, "sites": [["Zn", "8c", 0.0366, 0.1041, 0.1267], ["Sb", "8c", 0.1416, 0.5832, 0.8913]], "relaxed_in": "r²SCAN", "starting_structure": "a measured one from the Crystallography Open Database"}, "values": {"filled_shells": {"Zn 3d": {"electrons_per_atom": 10.0, "centre_eV": -7.69, "lower_mark_eV": -7.9, "upper_mark_eV": -7.4}, "Sb 5s": {"electrons_per_atom": 1.8, "centre_eV": -9.62, "lower_mark_eV": -11.4, "upper_mark_eV": -4.8}, "Sb 5p": {"electrons_per_atom": 4.0, "centre_eV": -3.03, "lower_mark_eV": -6.7, "upper_mark_eV": -1.1}}, "shares_within_0.3_eV_of_the_valence_band_top_percent": {"Sb 5p": 82, "Zn 3d": 3, "Sb 5s": 1, "the rest": 14}, "shares_within_0.3_eV_of_the_conduction_band_bottom_percent": {"Sb 5p": 35, "Sb 5s": 13, "Zn 3d": 1, "the rest": 51}, "shares_of_the_highest_filled_state_percent": {"Sb 5p": 85, "Zn 3d": 3, "the rest": 12}, "shares_of_the_lowest_empty_state_percent": {"Sb 5p": 26, "Sb 5s": 21, "Zn 3d": 1, "the rest": 52}}, "ground_state": {"method": "r²SCAN", "program": "our DFT code", "energy_above_hull_meV_per_atom": 1, "magnetic_order": "none"}, "notes_on_the_results": {"notes": ["The rest of the states lies in shells that aren't named, such as most elements' outer s, or in no orbital, as between the atoms. At the conduction-band bottom it is so large that the named shells are a poor description. Most metals' empty p shells aren't projected on, so their neighbours' counts and shares take in part of that weight.", "The remaining notes are on the crystal's structure and ground state.", "In r²SCAN, a gap as narrow as this crystal's is often half the real one, or less."]}, "run_times": {"this_property": ["Our DFT code, r²SCAN single point with density of states (16 atoms, 80 k-points, 441-point k-mesh for the density of states): 30 s on 16 vCPUs (AMD EPYC)."]}}